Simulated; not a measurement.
{"formula": "KMo2O2(PO4)(P2O7)", "space_group": "C2/c", "property": "dielectric response", "method": {"name": "r²SCAN+U (U = 2.7 eV on Mo) finite displacements for the vibrations and the Born charges, by forces and Berry phases, and HSE06 perturbation theory for the electronic permittivity, at 0 K, in its magnetic order", "program": "dft", "known_error": "In our tests of this method on magnetic insulators in which HSE06 gave a value, most of them with a U, the electronic permittivity was typically 5% from the measured one (12 crystals, whose mean errors reached 10%), and the static one typically 7% (15, many measured at room temperature, whose mean errors reached 21%), but no tested crystal had a moment on a 4d or 5d metal."}, "notes": ["Perturbation theory here doesn't take r²SCAN with spin, so the electronic permittivity is HSE06's, on the same structure.", "The indices and the reflectance, at normal incidence, hold well below the gap and above the vibrations, and the polarisability is by Clausius and Mossotti's relation. A single permittivity is a mean over directions, and the single index and the reflectance follow from the mean electronic permittivity. The principal indices are listed lowest first, and the birefringence is their spread.", "Tensors have x along a and y in the plane of a and b, and a Born tensor is that of the atom at its site's listed position, with a row for each direction of the field. An element's sites are numbered in the structure's order.", "The listed frequencies are harmonic, at Γ and transverse, with each degenerate set given once, and a negative one is imaginary. Stability away from Γ wasn't calculated.", "The remaining notes are on the crystal's structure and ground state.", "The gap in r²SCAN+U may be too narrow, but a U on Mo or W can also open a gap in a crystal that is really a metal.", "r²SCAN+U can choose the wrong magnetic order, or give one to a crystal that really has none.", "A U can give moments to a compound with one d electron that really has none, as it does the metal SrVO₃, and VO₂, whose ions really pair."], "caution": "Some of these results are doubtful; see the notes after them.", "values": {"static_permittivity": null, "electronic_permittivity": 2.76, "ionic_permittivity": null, "refractive_index": 1.66, "principal_refractive_indices": [1.643, 1.643, 1.699], "birefringence": 0.056, "reflectance_below_the_gap": 0.062, "electronic_polarisability_Å3_per_formula_unit": 24.0, "static_permittivity_tensor": null, "electronic_permittivity_tensor": [[2.85, 0, 0.08], [0, 2.7, 0], [0.08, 0, 2.74]], "born_charges_e": [{"site": "K", "mean": 1.32, "tensor": [[1.29, -0.08, -0.2], [-0.11, 1.37, 0.06], [-0.27, 0.29, 1.29]]}, {"site": "Mo", "mean": 4.6, "tensor": [[4.91, 0.8, 0.04], [0.83, 4.38, 0.04], [0.59, -0.19, 4.52]]}, {"site": "P1", "mean": 4.25, "tensor": [[4.58, 0, 1.23], [0, 3.71, 0], [-1.57, 0, 4.45]]}, {"site": "P2", "mean": 3.77, "tensor": [[4.11, 0.28, 0.6], [-0.11, 3.76, -0.73], [0.75, -0.55, 3.44]]}, {"site": "O1", "mean": -1.53, "tensor": [[-1.07, 0, 0.04], [0, -1.27, 0], [0.17, 0, -2.24]]}, {"site": "O2", "mean": -1.94, "tensor": [[-1.17, -0.23, -0.68], [-0.11, -1.41, -1.06], [-0.06, -1.04, -3.24]]}, {"site": "O3", "mean": -1.85, "tensor": [[-2.23, -0.78, -0.87], [-0.69, -1.53, -0.73], [-0.82, -0.82, -1.78]]}, {"site": "O4", "mean": -1.79, "tensor": [[-1.24, 0.18, -0.12], [0.31, -2.4, 0.98], [-0.21, 0.99, -1.74]]}, {"site": "O5", "mean": -1.97, "tensor": [[-3.34, -0.89, 0.22], [-0.93, -1.38, 0.05], [0.8, 0.1, -1.19]]}, {"site": "O6", "mean": -1.79, "tensor": [[-2.69, -1.2, 0.35], [-1.05, -1.66, 0.26], [-0.02, 0.07, -1.01]]}, {"site": "O7", "mean": -1.06, "tensor": [[-0.76, -0.21, -0.07], [-0.29, -1.67, -0.27], [-0.19, -0.48, -0.74]]}], "infrared_active_frequencies_cm-1": [-16, 30, 65, 83, 93, 110, 113, 131, 139, 154, 156, 165, 178, 190, 198, 199, 212, 228, 246, 258, 261, 276, 279, 308, 316, 340, 348, 360, 363, 378, 382, 428, 448, 454, 482, 518, 570, 574, 578, 600, 606, 629, 645, 792, 892, 982, 982, 996, 1005, 1016, 1018, 1028, 1050, 1091, 1106, 1203, 1228], "permittivity_that_each_adds": null, "other_optical_frequencies_cm-1": [44, 69, 104, 110, 115, 132, 134, 148, 160, 180, 185, 187, 219, 225, 230, 245, 253, 253, 273, 295, 311, 317, 325, 344, 360, 366, 377, 397, 449, 450, 455, 490, 527, 567, 568, 593, 605, 628, 636, 644, 783, 890, 985, 987, 992, 1014, 1020, 1027, 1037, 1048, 1064, 1119, 1172, 1198], "highest_polar_longitudinal_frequency_cm-1": 1259}, "structure": {"cell": {"a": 10.799, "b": 14.078, "c": 8.886, "beta": 126.53}, "sites": [["K", "4c", 0.25, 0.25, 0], ["Mo", "8f", 0.2453, 0.0804, 0.671], ["P", "4e", 0, 0.9892, 0.25], ["P", "8f", 0.0572, 0.2955, 0.4391], ["O", "4e", 0, 0.2393, 0.25], ["O", "8f", 0.0522, 0.0515, 0.4188], ["O", "8f", 0.0872, 0.3429, 0.0986], ["O", "8f", 0.1255, 0.2258, 0.5965], ["O", "8f", 0.1337, 0.0746, 0.7926], ["O", "8f", 0.1713, 0.3701, 0.4655], ["O", "8f", 0.1748, 0.4732, 0.7698]], "relaxed_in": "r²SCAN+U (U = 2.7 eV on Mo)", "starting_structure": "a measured one from the Crystallography Open Database"}, "ground_state": {"method": "r²SCAN+U", "program": "dft", "energy_above_hull_meV_per_atom": 0, "magnetic_order": "ferromagnetic", "kind_of_order_is_decided_in_this_method": false}, "notes_on_the_results": {"notes": ["The static permittivity is too unsure to count as a result. A polar vibration, at 16i cm⁻¹, is too near zero to tell whether the crystal would distort, since for such a vibration a real frequency under 21 cm⁻¹ can't be told from an imaginary one. From the electrons and the real vibrations alone, the static permittivity would be 10.4 along b, and from 5.49 to 8.49 in the plane of a and c, with a mean of 8.13. That leaves out a polar vibration that came out imaginary or at zero, so a real crystal's value may be far higher for a field along that vibration's dipole.", "The lowest optical vibration's kinetic energy is 95% K, and the highest one's 59% O and 41% P.", "The structure's symmetry forbids piezoelectricity.", "For comparison, the crystal was relaxed again and calculated wholly in PBEsol, with a U of 4.38 eV on Mo. Its volume there is 0.8% larger. Its gap on the k-mesh is then 2.58 eV. That gives a mean electronic permittivity of 2.99 and no firm static one, with the lowest vibration at 23i cm⁻¹. That relaxation, and any run in PBEsol with phonons or Berry phases, count in this record's times, but not in its values.", "The remaining notes are on the crystal's structure and ground state.", "The magnetic order is undecided, since the lowest states are too close to rank with confidence.", "The gap depends on the order: in r²SCAN+U and on the same k-points, another state, with opposed spins and no net moment, has a gap that is 0.13 eV wider."]}, "run_times": {"this_property": ["r²SCAN+U finite-difference Γ-point phonons with their ground state (38 atoms, 3×3×3 k-mesh, spin-polarised): 26 min on 16 vCPUs (Intel Xeon).", "r²SCAN+U single point with Berry-phase polarisation, 60 runs (38 atoms, 4×4×4 k-mesh, spin-polarised): 26 s to 2.4 min each on 16 vCPUs, summing to 89 min.", "HSE06 single point (38 atoms, 2×2×2 k-mesh, spin-polarised): 7.3 min on 16 vCPUs (Intel Xeon).", "HSE06 DFPT permittivity and Born charges with their ground state (38 atoms, 2×2×2 k-mesh, further k-points of its own for the field's response, spin-polarised): 7.0 min on 32 vCPUs (Intel Xeon).", "PBEsol+U single point, 3 runs (38 atoms, spin-polarised): from 6 s (3×3×3 k-mesh) to 32 s (72 k-points) on 16 vCPUs, summing to 62 s.", "PBEsol+U search for the lowest filling of the orbitals (38 atoms, 4 k-points, spin-polarised, light settings): 1.9 min on 4 vCPUs (Intel Xeon).", "PBEsol+U relaxation (38 atoms, 3×3×3 k-mesh, spin-polarised, 8 steps): 15 s on 16 vCPUs (AMD EPYC).", "PBEsol+U single point with band energies, 3 runs (38 atoms, 72 k-points, spin-polarised): from 21 s (bands at 15 k-points) to 79 s (bands at 50 k-points) on 16 vCPUs, summing to 2.7 min.", "PBEsol+U DFPT Γ-point phonons, permittivity and Born charges with their ground state (38 atoms, 3×3×3 k-mesh, further k-points of its own for the field's response, spin-polarised): 5.4 min on 16 vCPUs (Intel Xeon).", "Together these used 39 vCPU-hours."]}}